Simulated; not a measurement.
{"formula": "La3RuBi", "space_group": "Pnma", "property": "relaxed structure and formation energy", "method": {"name": "r²SCAN+rVV10", "program": "our DFT code"}, "notes": ["A learned potential took the relaxation's first steps, and DFT finished it. No distortion of lower symmetry was looked for, except any that an order of spins or orbitals brings, so the crystal may be unstable against one.", "The values with spin–orbit coupling rest on a further run, with no atom moved. All the others leave it out. In our tests on six compounds, our DFT code and VASP differed by 0.01 eV per atom on average in the coupling's effect on the formation energy.", "The hull is built from a list of measured and predicted phases of these elements, in the same method. Most of those were relaxed by a learned potential and then loosely by DFT, which in a few left the potential's cell as it was.", "In our tests the cohesive energies of 22 transition metals missed by 0.4 eV per atom on average, and a compound carries its elements' errors in proportion.", "Without spin–orbit coupling, which lowers free atoms of Tl, Pb, Bi and Po, the cohesive energy is too high.", "The states at the Fermi level are averaged over about 0.1 eV.", "A label such as La1 counts that element's sites, in the structure's order.", "The formation energy is relative to double hcp La, hcp Ru and rhombohedral Bi."], "caution": "Some of these results are doubtful; see the notes after them.", "values": {"formation_energy_eV_per_atom": -0.735, "energy_above_hull_meV_per_atom": 0, "cohesive_energy_eV_per_atom": 5.12, "band_gap_eV": 0.0, "states_at_fermi_level_per_eV_per_atom": 0.58, "unenhanced_sommerfeld_coefficient_mJ_per_K2_per_mol_of_atoms": 1.37, "density_g_per_cm3": 7.82, "volume_Å3_per_atom": 30.85, "magnetic_order": "none", "formation_energy_with_spin_orbit_eV_per_atom": -0.724, "band_gap_with_spin_orbit_eV": 0.0, "states_at_fermi_level_with_spin_orbit_per_eV_per_atom": 0.58, "dimensions_of_bonding": 3, "is_polar": false, "nearest_neighbours_Å": {"La–Ru": 2.46, "La–Bi": 3.41}, "neighbours": {"La1": "3 Ru at 2.93 Å, 2 Bi at 3.49 and 3.55 Å and 9 La at 3.69 to 4.02 Å", "La2": "2 Ru at 3.00 Å (101° apart), 5 La (2 at 3.43, 1 at 3.69 and 2 at 3.94 Å) and 3 Bi (1 at 3.45 and 2 at 3.57 Å)", "La3": "1 Ru at 2.46 Å, 4 Bi (2 at 3.41 and 2 at 3.46 Å) and 6 La (2 at 3.98, 2 at 4.00 and 2 at 4.06 Å)", "Ru": "6 La (1 at 2.46, 3 at 2.93 and 2 at 3.00 Å) [octahedron, uneven bonds, angles 77 to 104°]", "Bi": "9 La at 3.41 to 3.57 Å"}, "lowest_mixture_of_other_formulas": [{"formula": "La5RuBi2", "space_group": "Pnma", "share_of_atoms": 0.8, "formation_energy_eV_per_atom": -0.823, "structure_is_from": "Alexandria"}, {"formula": "La2Ru", "space_group": "Pnma", "share_of_atoms": 0.15, "formation_energy_eV_per_atom": -0.296, "structure_is_from": "OQMD"}, {"formula": "Ru", "share_of_atoms": 0.05}], "energy_above_that_mixture_meV_per_atom": -32}, "structure": {"cell": {"a": 8.581, "b": 4.623, "c": 15.554}, "sites": [["La", "4c", 0.0284, 0.25, 0.1047], ["La", "4c", 0.1472, 0.25, 0.5045], ["La", "4c", 0.2993, 0.25, 0.792], ["Ru", "4c", 0.1705, 0.25, 0.9332], ["Bi", "4c", 0.4143, 0.25, 0.1762]], "relaxed_in": "r²SCAN+rVV10", "before_relaxation": {"source": "a guess, made by putting other elements into another crystal's structure, and relaxing or resizing it with learned potentials", "space_group": "Pnma", "cell": {"a": 8.597, "b": 4.64, "c": 15.638}, "sites": [["La", "4c", 0.0157, 0.25, 0.1029], ["La", "4c", 0.1471, 0.25, 0.5094], ["La", "4c", 0.3131, 0.25, 0.7945], ["Ru", "4c", 0.1879, 0.25, 0.9406], ["Bi", "4c", 0.3983, 0.25, 0.1773]]}}, "notes_on_the_results": {"notes": ["Learned potentials relaxed some other structures of this formula and put them higher, and DFT didn't calculate them, so one may still be lower.", "No lower state came from starting with parallel or opposed spins."], "on_the_method": {"known_error": "On compounds with a large volume per atom in our tests, it missed measured formation enthalpies by 0.06 eV per atom and volumes by 1.7% on average. Its competing phases and elements may have used any of our builds. Put on one zero, their energies agreed within 0.13 meV per atom in nine of ten, but about one magnetic run in fifty ended in another state."}}, "run_times": {"relaxation_and_ground_state": ["The learned potential PET-MAD, first guess at the structure, which DFT may not use (20 atoms): 17 s on 4 vCPUs (AMD EPYC).", "Our DFT code, r²SCAN+rVV10 single point (20 atoms, 16 k-points, spin-polarised): 59 s on 4 vCPUs (Intel Xeon).", "Our DFT code, r²SCAN+rVV10 single point, 10 runs (20 atoms): from 10 s (60 k-points, light settings) to 28 s (60 k-points, spin-polarised, light settings) on 16 vCPUs (AMD EPYC), summing to 3.3 min.", "Our DFT code, r²SCAN+rVV10 relaxation (20 atoms, 64 k-points, 7 steps): 26 s on 16 vCPUs (AMD EPYC).", "Our DFT code, r²SCAN+rVV10 single point with band energies (20 atoms, 80 k-points, bands at 98 k-points): 44 s on 16 vCPUs (AMD EPYC).", "Our DFT code, r²SCAN+rVV10 single point with density of states (20 atoms, 32 k-points, 256-point k-mesh for the density of states): 24 s on 16 vCPUs (AMD EPYC).", "Our DFT code, r²SCAN+rVV10+SOC single point with density of states (20 atoms, 32 k-points, 256-point k-mesh for the density of states): 2.2 min on 16 vCPUs (Intel Xeon).", "Together these used 2.0 vCPU-hours."]}}